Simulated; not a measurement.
{"formula": "SrCa3Mn4O12", "space_group": "Pm", "property": "relaxed structure and formation energy", "method": {"name": "r²SCAN+U (U = 1.7 eV on Mn)", "program": "dft", "known_error": "On oxides and halides with a U in our tests, it missed measured formation enthalpies by 0.03 eV per atom and volumes by 1% on average. Its competing phases and elements may have used any of our builds. Put on one zero, their energies agreed within 0.13 meV per atom in nine of ten, but about one magnetic run in fifty ended in another state."}, "notes": ["A learned potential took the relaxation's first steps, and DFT finished it. No distortion of lower symmetry was looked for, except any that an order of spins or orbitals brings, so the crystal may be unstable against one.", "The hull is built from a list of measured and predicted phases of these elements, in the same method. Most of those were relaxed by a learned potential and then loosely by DFT, which in a few left the potential's cell as it was.", "The energies of the metals with a U, and of O₂, F₂ and Cl₂, each have a shift that is fitted to measured formation enthalpies.", "A label such as Ca1 counts that element's sites, in the structure's order.", "The formation energy is relative to fcc Sr (ferromagnetic in r²SCAN, unlike the real metal; the moments lower that metal by about 8 meV per Sr atom), fcc Ca, Mn's fitted energy and O₂'s fitted energy.", "The relaxed crystal is itself among the listed phases, one from the Materials Project.", "In our tests on oxides, the gap in r²SCAN with a U missed measured ones by 0.5 eV on average, and was about as often too wide as too narrow.", "r²SCAN+U can choose the wrong magnetic order, or give one to a crystal that really has none."], "caution": "Some of these results are doubtful; see the notes after them.", "structure": {"cell": {"a": 5.294, "b": 7.486, "c": 5.294, "beta": 90.04}, "sites": [["Sr", "1a", -0.0022, 0, -0.0094], ["Ca", "1a", 0.4886, 0, 0.5021], ["Ca", "1b", 0.4973, 0.5, 0.4427], ["Ca", "1b", 0.9885, 0.5, 0.9377], ["Mn", "2c", 0.4933, 0.2526, 0.9716], ["Mn", "2c", 0.9946, 0.2525, 0.4697], ["O", "1a", 0.5389, 0, 0.9552], ["O", "1a", 0.9306, 0, 0.4747], ["O", "1b", 0.058, 0.5, 0.4736], ["O", "1b", 0.4285, 0.5, 0.9893], ["O", "2c", 0.2165, 0.2298, 0.7486], ["O", "2c", 0.2816, 0.2179, 0.258], ["O", "2c", 0.7131, 0.2864, 0.69], ["O", "2c", 0.7776, 0.2846, 0.1884]], "relaxed_in": "r²SCAN+U (U = 1.7 eV on Mn)", "before_relaxation": {"source": "a calculated one from the Materials Project", "space_group": "Pm", "cell": {"a": 5.388, "b": 7.622, "c": 5.415, "beta": 90.17}, "sites": [["Sr", "1a", 0, 0, 0], ["Ca", "1a", 0.4859, 0, 0.5104], ["Ca", "1b", 0.5007, 0.5, 0.4353], ["Ca", "1b", 0.9864, 0.5, 0.9326], ["Mn", "2c", 0.4933, 0.2524, 0.9716], ["Mn", "2c", 0.9946, 0.2521, 0.4706], ["O", "1a", 0.548, 0, 0.9496], ["O", "1a", 0.9202, 0, 0.4652], ["O", "1b", 0.0681, 0.5, 0.4929], ["O", "1b", 0.4184, 0.5, 0.9956], ["O", "2c", 0.2108, 0.2216, 0.754], ["O", "2c", 0.2872, 0.2159, 0.2637], ["O", "2c", 0.7061, 0.2886, 0.685], ["O", "2c", 0.7837, 0.2906, 0.1842]]}}, "values": {"formation_energy_eV_per_atom": -2.524, "energy_above_hull_meV_per_atom": 30, "band_gap_eV": 1.38, "density_g_per_cm3": 4.9, "volume_Å3_per_atom": 10.49, "magnetic_order": "antiferromagnetic", "kind_of_order_is_decided_in_this_method": true, "net_moment_μB_per_formula_unit": 0.0, "dimensions_of_bonding": 3, "is_polar": true, "nearest_neighbours_Å": {"Mn–O": 1.88, "Ca–O": 2.33, "Sr–O": 2.44}, "neighbours": {"Sr": "10 O at 2.44 to 2.87 Å [2 more O at 3.07 Å]", "Ca1": "10 O at 2.34 to 2.96 Å [2 more O at 3.10 Å]", "Ca2": "12 O (8 at 2.33 to 2.59 and 4 at 2.92 to 2.99 Å) [distorted CaO₁₂ cuboctahedron]", "Ca3": "9 O at 2.35 to 2.86 Å [1 more O at 2.98 Å]", "Mn1 and Mn2": "6 O at 1.88 to 1.92 Å [MnO₆ octahedron]", "O1": "2 Mn at 1.91 Å (165° apart), 2 Ca at 2.41 and 2.91 Å and 2 Sr at 2.44 and 2.87 Å", "O2": "2 Mn at 1.92 Å (160° apart), 2 Ca at 2.34 and 2.96 Å and 2 Sr at 2.59 and 2.75 Å", "O3": "2 Mn at 1.88 Å (159° apart) and 3 Ca (1 at 2.33, 1 at 2.48 and 1 at 2.86 Å)", "O4": "2 Mn at 1.89 Å (158° apart) and 4 Ca (2 at 2.35 to 2.43 and 2 at 2.92 to 2.98 Å)", "O5, O6 and O8": "2 Mn at 1.89 to 1.91 Å (157 to 164° apart), 1 Sr at 2.44 to 2.65 Å and 2 Ca at 2.35 to 2.60 Å", "O7": "2 Mn at 1.91 Å (159° apart) and 3 Ca (1 at 2.36, 1 at 2.53 and 1 at 2.65 Å)"}, "shortest_distances_of_other_pairs_Å": {"Ca–Mn": 3.09, "Sr–Mn": 3.16, "Sr–Ca": 3.67, "Ca–Ca": 3.69, "Mn–Mn": 3.7}, "lowest_mixture_of_other_formulas": [{"formula": "Ca2Mn3O8", "space_group": "C2/m", "share_of_atoms": 0.487, "formation_energy_eV_per_atom": -2.432, "structure_is_from": "the Materials Project"}, {"formula": "Ca2MnO4", "space_group": "I4_1/acd", "share_of_atoms": 0.263, "formation_energy_eV_per_atom": -2.784, "structure_is_from": "the Materials Project"}, {"formula": "SrMnO3", "space_group": "C222_1", "share_of_atoms": 0.25, "formation_energy_eV_per_atom": -2.551, "structure_is_from": "the Materials Project"}], "energy_above_that_mixture_meV_per_atom": 30}, "notes_on_the_results": {"notes": ["Through its 10 O, Sr shares faces with 2 Ca and 4 Mn, edges with 4 Ca and 4 Mn, and corners with 4 Sr and 6 Ca. Through its 10 O, Ca1 shares faces with 2 Sr, 2 Ca and 4 Mn, edges with 2 Sr and 4 Mn, and corners with 8 Ca. Through its 12 O, Ca2 shares faces with 5 Ca and 8 Mn, an edge with 1 Ca, and corners with 6 Sr and 4 Ca. Through its 9 O, Ca3 shares faces with 3 Ca and 2 Mn, edges with 2 Sr, 1 Ca and 6 Mn, and corners with 6 Ca. Through its 6 O, Mn1 shares faces with 1 Sr and 3 Ca, edges with 1 Sr and 3 Ca, and corners with 6 Mn (Mn–O–Mn 157 to 165°). Through its 6 O, Mn2 shares faces with 1 Sr and 4 Ca, edges with 1 Sr and 2 Ca, and corners with 6 Mn (Mn–O–Mn 157 to 164°).", "Learned potentials relaxed some other structures of this formula and put them higher, and DFT didn't calculate them, so one may still be lower. The nearest is in space group P4/mmm, and is estimated to lie about 25 meV per atom higher.", "In rougher runs, whose k-points may differ, another magnetic order lies level with the one that is given, and has a gap in r²SCAN+U that is about 0.3 eV narrower.", "Occupations of the d shells' natural orbitals, out of 1 for each spin, with U = 1.7 eV on Mn: Mn1, majority 0.99 × 3, 0.46 × 2 and minority 0.32 × 2, 0.16 × 2, 0.15; Mn2, majority 0.99 × 3, 0.46 × 2 and minority 0.32 × 2, 0.16, 0.15 × 2.", "Whether the band gap is direct is left open, since the calculated cell is nearly 2 copies of a smaller one, whose bands it folds together."]}, "run_times": {"relaxation_and_ground_state": ["The learned potential PET-OMat, first guess at the structure, which DFT may not use (20 atoms): 8 s on 4 vCPUs (AMD EPYC).", "r²SCAN+U single point, 4 runs (20 atoms, spin-polarised): from 32 s (60 k-points, light settings) to 41 s (54 k-points) on 4 vCPUs (AMD EPYC), summing to 2.3 min.", "r²SCAN+U single point, 41 runs (spin-polarised): from 11 s (20 atoms, 72 k-points, light settings) to 63 s (40 atoms, 96 k-points) on 16 vCPUs (AMD EPYC), summing to 18 min.", "r²SCAN+U relaxation, 6 runs (spin-polarised): from 19 s (20 atoms, 96 k-points, 2 steps) to 42 s (40 atoms, 30 k-points, 6 steps) on 16 vCPUs (AMD EPYC), summing to 3.0 min.", "r²SCAN+U single point (20 atoms, 60 k-points, light settings): 38 s on 4 vCPUs (AMD EPYC).", "r²SCAN+U single point with band energies, 3 runs (20 atoms, 192 k-points, spin-polarised): from 56 s (bands at 15 k-points) to 80 s (bands at 154 k-points) on 16 vCPUs (AMD EPYC), summing to 3.3 min.", "Together these used 6.6 vCPU-hours."]}}